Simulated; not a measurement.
{"formula": "LiSrBS3", "space_group": "Pnma", "property": "surface energy and band edges", "of": {"face": "(0 0 1)", "termination": "3 S, with SrB at 0.68 Å beneath it as cut"}, "method": {"name": "r²SCAN on a slab, with HSE06 for the band edges that are marked so", "program": "dft", "known_error": "In our tests on ten faces, ionisation energies were on average 0.4 eV off in HSE06 and 0.8 in r²SCAN, and up to 1.1 and 1.7 too low (MgO), and seven faces' affinities 0.3 and 0.4 eV off on average, and up to 0.9 and 1.2; the surface energy is untested."}, "notes": ["The band edges are the crystal's own, and leave out the face's states in the gap.", "The slab is bare and stoichiometric. A learned potential (PET-OMat) chose its cut and starting positions, from which r²SCAN relaxed it, with its middle held. A reconstruction may have been missed.", "The remaining notes are on the crystal's structure and ground state.", "The gap in r²SCAN is typically 20 to 30% too narrow, by our tests."], "values": {"surface_energy_J_per_m2": 0.34, "ionisation_energy_eV": 6.11, "electron_affinity_eV": 3.35, "ionisation_energy_hse06_eV": 6.54, "electron_affinity_hse06_eV": 3.13, "gap_at_face_eV": 2.26, "filled_surface_states_above_valence_top_eV": 0.51, "tensile_surface_stress_averaged_over_directions_N_per_m": 0.1, "outer_atoms_move_out_from_slab_middle_A": {"S": {"least": -0.12, "greatest": 0.0}}}, "structure": {"cell": {"a": 7.554, "b": 9.118, "c": 7.071}, "sites": [["Li", "4a", 0, 0, 0], ["Sr", "4c", 0.1422, 0.25, 0.4725], ["B", "4c", 0.2135, 0.25, 0.0385], ["S", "4c", 0.023, 0.25, 0.878], ["S", "8d", 0.1969, 0.5793, 0.6321]], "relaxed_in": "r²SCAN", "starting_structure": "a measured one from the Crystallography Open Database", "slab": {"atoms": 72, "thickness_A": 21.2, "surface_cell": {"a": 7.55, "b": 9.12, "gamma": 90.0}}}, "ground_state": {"method": "r²SCAN", "program": "dft", "energy_above_hull_meV_per_atom": 0, "magnetic_order": "none"}, "notes_on_the_results": {"notes": ["The cut breaks 8.7 Sr–S (3.01 to 3.11 Å) bonds per nm², besides 5.8 Li–S (3.08 Å) contacts, for the two new faces together."]}, "run_times": {"this_property": ["The learned potential PET-OMat, first guess at the structure, which DFT may not use (24 atoms): 6 s on 4 vCPUs (AMD EPYC).", "The learned potential PET-OMat, screening and relaxations of candidate slabs, 3 runs (at most 128 atoms): from 1.7 min (1 face) to 11 min (13 faces) on 16 vCPUs (AMD EPYC), summing to 16 min.", "r²SCAN relaxation in a fixed cell, 6 runs (cell with vacuum): from 23 s (48 atoms, 6 k-points, 5 steps) to 44 s (72 atoms, 6 k-points, 7 steps) on 16 vCPUs (AMD EPYC), summing to 3.5 min.", "r²SCAN single point, 6 runs (9 k-points, cell with vacuum): from 17 s (48 atoms) to 45 s (72 atoms) on 16 vCPUs, summing to 2.8 min.", "r²SCAN single point, 6 runs: from 12 s (24 atoms, 36 k-points) to 40 s (48 atoms, 4 k-points, cell with vacuum) on 4 vCPUs, summing to 2.5 min.", "r²SCAN single point with band energies, 3 runs (72 atoms, 9 k-points, cell with vacuum): from 56 s (bands at 14 k-points) to 85 s (bands at 16 k-points) on 16 vCPUs (AMD EPYC), summing to 3.6 min.", "r²SCAN single point with band energies, 2 runs (24 atoms, bands at 1 k-point): 12 s (24 k-points) and 13 s (3×3×3 k-mesh) on 4 vCPUs (AMD EPYC).", "HSE06 single point with band energies (24 atoms, 24 k-points, bands at 1 k-point): 18 s on 16 vCPUs (AMD EPYC).", "HSE06 single point, 3 runs (48 atoms, 4 k-points, cell with vacuum): 53 to 64 s each on 16 vCPUs (AMD EPYC), summing to 2.8 min.", "Together these used 7.9 vCPU-hours.", "These runs were for 3 cuts of its faces together."]}}